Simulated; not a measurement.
{"formula": "SrCaMgBi2", "space_group": "Cmc2_1", "property": "effective masses", "method": {"name": "r²SCAN+rVV10 without spin–orbit coupling or phonons, as the bare bands' conductivity masses, averaged over each edge's carriers at 300 K", "program": "The DFT code and BoltzTraP2 26.3.1", "known_error": "In our tests on two lead chalcogenides, of whose gaps spin–orbit coupling takes much, masses without it were about four times the measured ones or more."}, "notes": ["A carrier's mass is the harmonic mean over directions.", "The distance to the next band is the least at one k-point, among the states within 0.1 eV of the edge.", "Coordinates of k are in the reciprocal axes of the conventional cell.", "The remaining notes are on the crystal's structure and ground state.", "The ground state's two gaps alone don't show whether spin–orbit coupling has inverted the bands.", "Without spin–orbit coupling, the gap in r²SCAN+rVV10 of a compound of Pb, Bi or Po can be far wider than the real one, as it is in PbTe and Bi₂Te₃.", "With spin–orbit coupling a gap in r²SCAN+rVV10 is usually too narrow, unless the bands are inverted, so it needn't be nearer the real one than the gap without."], "caution": "Some of these results are doubtful; see the notes after them.", "values": {"electron_mass_mₑ": 0.29, "electron_masses_by_direction_mₑ": {"along a": 0.13, "along c": 0.7, "along b": 0.83}, "electron_density_of_states_mass_mₑ": 0.42, "effective_density_of_conduction_states_at_300_K_per_cm3": 6.7e+18, "conduction_bottom_at": "zone-boundary point k = (0, 1, 0)", "distance_to_the_next_conduction_band_eV": 1.06, "hole_mass_mₑ": 0.21, "hole_masses_by_direction_mₑ": {"along c": 0.094, "along b": 0.54, "along a": 0.66}, "hole_density_of_states_mass_mₑ": 0.3, "effective_density_of_valence_states_at_300_K_per_cm3": 4.2e+18, "valence_top_at": "Γ", "distance_to_the_next_valence_band_eV": 0.29}, "structure": {"cell": {"a": 4.798, "b": 18.331, "c": 7.412}, "sites": [["Sr", "4a", 0, 0.1978, 0], ["Ca", "4a", 0, 0.02, 0.2968], ["Mg", "4a", 0, 0.4035, 0.1245], ["Bi", "4a", 0, 0.1715, 0.5179], ["Bi", "4a", 0, 0.4371, 0.517]], "relaxed_in": "r²SCAN+rVV10", "starting_structure": "a guess, made by putting other elements into another crystal's structure, and relaxing or resizing it with learned potentials"}, "ground_state": {"method": "r²SCAN+rVV10", "program": "dft", "energy_above_hull_meV_per_atom": 0, "magnetic_order": "none"}, "notes_on_the_results": {"notes": ["Spin–orbit coupling, which is left out, takes much of HSE06's gap, so the real masses may be far from these, and even several times lighter.", "Spin–orbit coupling may invert these bands, which would make these masses false."]}, "run_times": {"this_property": ["r²SCAN+rVV10 single point with band energies, 6 runs (10 atoms, 80 k-points): from 11 s (bands at 40 k-points) to 28 s (bands at 320 k-points) on 16 vCPUs (AMD EPYC), summing to 2.0 min.", "BoltzTraP2, band interpolation and Boltzmann transport (10 atoms, 4 bands, 540 irreducible k-points): 12 s on 4 vCPUs (AMD EPYC).", "Together these used 33 vCPU-minutes."]}}